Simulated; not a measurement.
{"formula": "BaCaPt2Sn4", "space_group": "Amm2", "property": "optical response and colour of a metal", "method": {"name": "r²SCAN", "program": "dft", "known_error": "In our tests on 21 metals, its reflectance near 633 nm missed the measured one by 4 percentage points in the median, but by 19 to 28 in copper, TiN and AuAl₂, and in an earlier test by 38 in VN."}, "notes": ["The spectrum is that of independent particles, without local fields or spin–orbit coupling. The free electrons' damping isn't calculated, but taken as 0.1 eV. The transitions between bands are smeared by 0.1 eV, and their lifetimes, which would smooth peaks and dips, are left out.", "A reflectance is a flat surface's at normal incidence, and the colour is that of its mirror reflection in daylight. They and ε are means over polarisations. The film is free-standing and has that mean ε, and the sunlight is AM1.5G. The sphere is far smaller than the wavelength, and a value for a range is a mean over photon energy.", "The lowest plasmon is taken as the first energy at which ε₁ rises through zero with an ε₂ under 2, or under 5 if that zero is sharp. The strongest peak of energy loss can lie far higher. Over 8 eV ε₁ often grazes zero, so the plasmon can be many eV wide, and another zero could have counted. Its energy hasn't been tested against measurement."], "values": {"unscreened_plasma_energy_of_free_electrons_eV": 4.24, "least_unscreened_plasma_energy_over_polarisations_eV": 3.83, "polarisation_of_plasmon_and_onset": "along a", "lowest_plasmon_eV": 12.37, "interband_onset_eV": null, "reflectance_percent": {"450 nm": 46, "550 nm": 46, "633 nm": 46, "650 nm": 46}, "permittivity_at_633_nm": {"ε1": 3.0, "ε2": 15}, "interband_ε2": {"0.5 eV": 31, "0.75 eV": 31, "1 eV": 21, "1.25 eV": 15, "1.5 eV": 14, "2 eV": 14, "3 eV": 13, "5 eV": 6.8}, "colour_CIELAB": {"L*": 73, "a*": 0, "b*": 0, "C*": 0}, "sunlight_absorbed_by_an_opaque_piece_percent": 47, "daylight_through_a_10_nm_film_percent": 30, "width_of_hyperbolic_range_eV": 0.0, "absorption_of_a_small_sphere_in_water_um2_per_um3": {"400 to 700 nm": 16, "700 to 1350 nm": 8.4}, "mean_interband_ε2_from_800_to_2500_nm": 22}, "structure": {"cell": {"a": 7.636, "b": 4.419, "c": 12.102}, "sites": [["Ba", "2a", 0, 0, 0], ["Ca", "2b", 0.5, 0, 0.1226], ["Pt", "2a", 0, 0, 0.2701], ["Pt", "2b", 0.5, 0, 0.8522], ["Sn", "4c", 0.2077, 0, 0.7131], ["Sn", "4c", 0.3013, 0, 0.403]], "relaxed_in": "r²SCAN", "starting_structure": "a calculated one from the Open Quantum Materials Database"}, "ground_state": {"method": "r²SCAN", "program": "dft", "energy_above_hull_meV_per_atom": 78, "magnetic_order": "none"}, "notes_on_the_results": {"notes": ["The free electrons' plasma energy is 4.24 eV (4.6 along a, 4.3 along b and 3.8 along c). The plasmon is given for light polarised along a, where the crystal conducts best. That polarisation's ε₁ first rises through zero at 1.47 eV, but with an ε₂ of 11 that is too damped to count as a plasmon. The lowest zero that is sharp, or has little loss, is the plasmon at 12.37 eV.", "For light polarised along a, the ε₂ of the transitions between bands is already over 1 at 0.3 eV, the lowest energy that is looked at, so no onset is given. A clear window, in which it stays under 1 just above the plasmon, is looked for only where the plasmon lies under 5 eV.", "At 633 nm, depending on the polarisation, it reflects 45% along a, 45% along b and 47% along c, a contrast of 2 points.", "The absorption of a small sphere of it in water has no strong, clear peak between 0.5 and 5 eV, but rises to 74 μm² per μm³ by 5 eV. The sphere's plasmon needs ε₁ near −3.5 and a small ε₂.", "From 2.88 eV to 4.03 eV, ε₁ is negative for one polarisation and positive for another, and that is the widest of several such stretches. But to count as hyperbolic it has to be larger in size than ε₂ in both, and no such range is 0.05 eV wide. Within that stretch it comes nearest at 3.11 eV, where ε is −1.9 + 15i along a, 1.9 + 15i along b and −0.22 + 8.9i along c."]}, "run_times": {"this_property": ["r²SCAN single point with independent-particle optics (8 atoms, 300 k-points, 134 bands, k·p interpolation between the k-points): 3.0 min on 4 vCPUs (Intel Xeon)."]}}